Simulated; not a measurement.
{"material": "amorphous Hf₅₃Al₃₉Ti₈ oxide", "nominal_atomic_percent": {"Al": 13.9, "Hf": 18.89, "O": 64.35, "Ti": 2.85}, "how_its_cells_were_made": "The learned potential PET-MAD-S 1.6 cooled 6 melts of about 100 atoms (starting temperature 4200 to 4500 K) at 92 to 98 K/ps, with its pressure corrected to DFT's, to 45% of their starting temperature, and then to 300 K in a few ps. VASP, in r²SCAN+rVV10 without spin, then relaxed each glass's atoms and volume at 0 K. Springs kept the hot anions from pairing. So fast a quench leaves more disorder than a real glass has, and the composition may really crystallise or unmix.", "cell": "Number 4 of 6. One cell's values scatter about the glass's.", "atoms_in_the_cell": {"Al": 14, "Hf": 19, "O": 65, "Ti": 3}, "structure": {"method": "A learned potential's quench, last relaxed in r²SCAN+rVV10 by our DFT code.", "cubic_cell_side_angstrom": 10.618, "positions_angstrom": {"Al": [[9.34, 2.71, 2.61], [8.84, 7.46, 8.28], [2.77, 7.23, 1.43], [6.62, 4.18, 4.5], [2.42, 5.13, 9.78], [1.44, 3.34, 2.01], [0.45, 2.8, 5.35], [6.64, 0.06, 8.95], [8.7, 0.31, 0.56], [5.32, 0.86, 4.57], [4.3, 10.34, 7.28], [6.63, 2.4, 2.31], [4.09, 5.91, 3.9], [4.11, 5.07, 6.74]], "Hf": [[10.52, 2.74, 10.17], [8.5, 1.34, 5.71], [7.6, 5.29, 9.58], [3.12, 9.29, 4.37], [10.49, 8.5, 2.67], [2.57, 2.69, 8.06], [5.04, 9.7, 1.65], [1.1, 8.26, 8.94], [10.3, 5.82, 0.74], [0.43, 5.34, 7.42], [4.82, 7.55, 9.08], [4.39, 2.15, 0.34], [6.18, 2.55, 7.52], [7.73, 8.02, 0.81], [9.53, 5.52, 4.01], [10.33, 8.48, 5.7], [5.25, 5.41, 1.15], [3.27, 2.82, 4.21], [6.76, 6.64, 6.39]], "O": [[9.71, 8.96, 8.56], [7.41, 9.98, 10.39], [10.18, 1.88, 6.87], [3.26, 9.47, 6.26], [9.19, 6.91, 2.2], [0.91, 6.28, 9.53], [3.79, 0.16, 0.32], [8.72, 7.56, 6.48], [1.2, 9.46, 10.56], [0.71, 3.64, 8.55], [0.79, 7.35, 7.06], [9.51, 10.2, 6.23], [3.06, 8.7, 8.94], [5.47, 2.6, 3.92], [5.79, 3.48, 1.08], [0.09, 7.02, 4.31], [3.38, 6.52, 10.49], [7.68, 0.82, 7.69], [3.47, 0.89, 4.34], [4.77, 6.68, 7.28], [7.17, 0.46, 4.43], [3.16, 2.79, 2.02], [9.06, 7.05, 10.16], [2.57, 5.1, 7.85], [1.3, 4.41, 0.54], [4.36, 3.36, 7.36], [3.33, 8.76, 2.07], [0.13, 2.21, 1.51], [3.46, 3.63, 9.89], [8.21, 1.62, 1.64], [5.5, 9.48, 8.32], [9.21, 4.27, 10.54], [9.55, 1.03, 9.76], [7.15, 6.04, 0.96], [5.79, 4.9, 5.98], [8.96, 8.89, 4.06], [7.09, 7.14, 8.47], [2.05, 2.59, 6.1], [5.29, 0.88, 6.35], [1.37, 3.2, 3.76], [1.08, 10.32, 8.07], [1.04, 9.35, 4.12], [9.22, 5.68, 8.1], [7.3, 3.73, 8.55], [1.7, 1.71, 9.9], [5.63, 5.26, 3.29], [9.33, 9.48, 1.35], [3.44, 4.73, 5.06], [5.74, 1.55, 9.37], [3.38, 0.85, 8.28], [5.6, 8.15, 0.33], [6.33, 8.2, 5.34], [3.47, 5.85, 2.24], [5.61, 1.04, 1.74], [7.31, 2.9, 5.83], [7.78, 3.52, 3.17], [3.62, 7.43, 4.46], [6.82, 8.76, 2.4], [1.04, 7.19, 1.57], [5.55, 5.59, 9.74], [7.8, 5.61, 4.88], [5.11, 9.87, 3.73], [10.18, 4.44, 2.45], [9.76, 2.09, 4.28], [10.51, 4.53, 5.63]], "Ti": [[10.01, 0.24, 7.94], [2.37, 10.61, 9.77], [7.13, 9.22, 4.14]]}}, "density": {"method": "The volume that VASP's r²SCAN+rVV10 gave after the learned potential's quench.", "known_error": "It was 4% from the measured density (root mean square) in 45 oxide glasses and dense films.", "g_per_cm3": 6.87}, "thermal_conductivity": {"method": "Calculated by the harmonic theory of Allen and Feldman, in r²SCAN+rVV10 without spin, by our plane-wave PAW DFT code. That relaxed the cell's atoms again at its volume, to 0.003 eV/Å, and found its force constants by perturbation theory, at 500 eV and Γ. They were interpolated to 4×4×4 wavevectors, with the long-ranged forces of the Born charges. A mode's diffusivity sums its couplings to the others by the heat flux, and we gave that sum's delta function a Gaussian's standard deviation of 1.3 meV, which is four spacings of the lower half of the modes. The modes have Bose–Einstein statistics, and the structure is frozen at every temperature. Anharmonicity, the long free paths of sound waves, any electrons' heat and a film's interfaces are left out.", "known_error": "It usually reads low, and it failed its check on films. For about 55 bulk oxide glasses at room temperature, it gave a median 0.8 of the measured value, and 0.65 to 1.1 for eight in ten. About a quarter of those were measured as diffusivities, which we multiplied by our own heat capacities. For 19 oxide and nitride films the median was 0.8 too, but that range was 0.5 to 1.6, and it predicted the changes between one laboratory's films no better than assuming none. In–Zn and In–Ga–Zn oxides read 0.45 to 0.75, and no oxide of Hf or Zr could be checked. Other temperatures are nearly unchecked, and the cold values can be much lower still, as Si₃N₄'s was at 100 K.", "at_300_k_w_per_m_k": 0.854, "along_x_y_and_z_at_300_k_w_per_m_k": [0.873, 0.808, 0.882], "by_temperature_w_per_m_k": {"100 K": 0.37, "150 K": 0.538, "200 K": 0.674, "250 K": 0.777, "300 K": 0.854, "400 K": 0.953, "500 K": 1.01, "600 K": 1.05}}, "dielectric_response": {"method": "Perturbation theory in r²SCAN+rVV10 by our DFT code, on a shifted 2×2×2 mesh, with the ions' part from the harmonic modes at Γ. One soft mode can dominate that part in a cell.", "known_error": "These weren't themselves checked against measurements. In 356 oxide cells both constants were a median 2% above those of a method in VASP, whose static constant erred by about 25% against measured oxides. That one was 1.6 to 1.8 times too high for five of nine films with much La or Zr, and only 0.4 to 0.6 of the four highest measured constants, those of Nb₂O₅, SrTa₂O₆, LaLuO₃ and a bismuth borate.", "electronic_dielectric_constant": 3.86, "static_dielectric_constant": 17.1, "mean_born_charges_e": {"Al": 3.0, "Hf": 4.88, "O": -2.28, "Ti": 4.59}}, "run_times": ["r²SCAN+rVV10 relaxation, perturbation theory with a field and Allen–Feldman sums in our DFT code (101 atoms): 840 s on 16 vCPUs (AMD EPYC)."]}